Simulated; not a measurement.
{"formula": "NaH", "space_group": "Pm-3m", "property": "band gap", "method": {"name": "HSE06, without phonons or spin–orbit coupling, but for the values that name the coupling", "program": "dft", "known_error": "In our tests on 150 semiconductors to which it gave 1 to 4 eV, HSE06 missed the measured gap by 0.3 eV on average, and was up to about 1 eV too narrow in ionic ones."}, "values": {"band_gap_eV": 1.88, "gap_type": "indirect", "valence_top_at": "R", "conduction_bottom_at": "X", "least_direct_gap_eV": 5.72, "least_direct_gap_at": "X", "band_gap_with_spin_orbit_eV": 1.88}, "structure": {"cell": {"a": 2.933}, "sites": [["Na", "1a", 0, 0, 0], ["H", "1b", 0.5, 0.5, 0.5]], "relaxed_in": "r²SCAN", "starting_structure": "a calculated one from the Open Quantum Materials Database"}, "ground_state": {"method": "r²SCAN", "program": "dft", "energy_above_hull_meV_per_atom": 156, "band_gap_eV": 1.6, "magnetic_order": "none"}, "notes_on_the_results": {"notes": ["Spin–orbit coupling doesn't change the gap in r²SCAN on this structure, and so is taken not to change HSE06's.", "The remaining notes are on the crystal's structure and ground state.", "The crystal lies 156 meV per atom above another structure of this formula, a measured one (COD 9008680) in space group Fm-3m."]}, "run_times": {"this_property": ["HSE06 single point with band energies (2 atoms, 500 k-points, bands at 2 k-points): 4 s on 16 vCPUs (AMD EPYC).", "r²SCAN+SOC single point with band energies (2 atoms, 500 k-points, with a search for the band edges over many further k-points): 5 s on 4 vCPUs (AMD EPYC).", "Together these used 84 vCPU-seconds.", "Of these, the runs added for a study of the band edges with spin–orbit coupling (methods run: r²SCAN+SOC) used 20 vCPU-seconds.", "A calculation may also rest on runs that weren't added for it."]}}